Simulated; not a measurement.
{"formula": "CoFeAlSe4", "space_group": "P4_122", "property": "orbital make-up of the electronic states", "method": {"name": "r²SCAN, with Löwdin's projections of the states", "program": "our DFT code", "known_error": "In our tests on 61 crystals, our DFT code and VASP agreed within 0.05 eV on a centre and 1 point on a share nine times in ten, but another choice of orbitals often changes a share by 10 to 60% of itself, and typically moves a centre by 0.1 eV, or by 0.3 for an early metal's d and 0.7 for a metal's p."}, "notes": ["Our DFT code projects the states on free atoms' orbitals, made orthogonal by Löwdin's method, and our own script averages over energy, so counts and shares are approximate.", "A shell's centre is the mean energy of the middle 80% of its filled states, over all its element's atoms, and its marks are the means around their 10% and 90% points. Its count includes its share of the bonds, so a formally empty shell has one too.", "Energies are from the valence-band top, and states are counted down to −12 eV, or −17 for Al 3p and Se 4p. A shell may have gaps between its marks, so its centre is a mean and needn't be a level. Weight in a distant band can pull a mark far out, and the centre too.", "The shares of the highest filled and the lowest empty state are means over any states that are degenerate with them. Those within 0.3 eV can differ, since a flatter band nearby can outweigh that state.", "The rest of the states lies in shells that aren't named, such as most elements' outer s, or in no orbital, as between the atoms. Most metals' empty p shells aren't projected on, so their neighbours' counts and shares take in part of that weight.", "These states are calculated without spin–orbit coupling, which would split Se 4p.", "The remaining notes are on the crystal's structure and ground state.", "r²SCAN's large moments can open a gap in a chalcogenide or pnictide of Fe, Co or Ni that is really a metal, as FeSe is, though a real gap may also be over twice as wide.", "r²SCAN can choose the wrong magnetic order, or give one to a crystal that really has none."], "values": {"filled_shells": {"Co 3d": {"electrons_per_atom": 7.7, "centre_eV": -1.75, "lower_mark_eV": -3.7, "upper_mark_eV": -0.9}, "Fe 3d": {"electrons_per_atom": 6.4, "centre_eV": -3.18, "lower_mark_eV": -4.9, "upper_mark_eV": -0.5}, "Al 3p": {"electrons_per_atom": 1.8, "centre_eV": null, "lower_mark_eV": null, "upper_mark_eV": -2.0}, "Se 4p": {"electrons_per_atom": 4.6, "centre_eV": -3.5, "lower_mark_eV": -6.0, "upper_mark_eV": -1.2}}, "shares_within_0.3_eV_of_the_valence_band_top_percent": {"Fe 3d": 66, "Se 4p": 18, "Co 3d": 11, "Al 3p": 1, "the rest": 4}, "shares_within_0.3_eV_of_the_conduction_band_bottom_percent": {"Fe 3d": 51, "Co 3d": 23, "Se 4p": 16, "Al 3p": 1, "the rest": 8}, "shares_of_the_highest_filled_state_percent": {"Fe 3d": 69, "Se 4p": 19, "Co 3d": 6, "Al 3p": 1, "the rest": 5}, "shares_of_the_lowest_empty_state_percent": {"Fe 3d": 49, "Co 3d": 26, "Se 4p": 12, "Al 3p": 2, "the rest": 11}}, "structure": {"cell": {"a": 7.327, "c": 10.24}, "sites": [["Co", "4a", 0, 0.2436, 0], ["Fe", "4c", 0.2497, 0.2497, 0.375], ["Al", "4b", 0.5, 0.2419, 0], ["Se", "8d", 0.0178, 0.2363, 0.7647], ["Se", "8d", 0.2391, 0.4728, 0.997]], "relaxed_in": "r²SCAN", "starting_structure": "a calculated one from the Open Quantum Materials Database"}, "ground_state": {"method": "r²SCAN", "program": "our DFT code", "energy_above_hull_meV_per_atom": 49, "magnetic_order": "antiferromagnetic"}, "notes_on_the_results": {"notes": ["Part of Al 3p lies far down, among the s bands, which pull its lower mark down to −14.1 eV, and can pull its centre too, which comes out at −7.33 eV, so neither is given as a value."]}, "run_times": {"this_property": ["Our DFT code, r²SCAN single point with density of states (56 atoms, 36 k-points, 192-point k-mesh for the density of states, spin-polarised): 20 min on 16 vCPUs (AMD EPYC)."]}}